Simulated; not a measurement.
{"formula": "Hf2CS", "space_group": "P6_3/mmc", "property": "Bader charges", "method": {"name": "r²SCAN, with Bader's analysis of the density", "program": "our DFT code", "known_error": "In our tests on over 100 crystals, our DFT code's and VASP's mean charges of an element differed by 0.01 e in the median, and by about 0.3 e at most, in perchlorates, where our DFT code's match a calculation with all the electrons."}, "notes": ["A Bader charge is not an oxidation state: in a salt it's usually smaller, and in an alloy it also counts how the atoms share the space.", "Our own script averages the atoms' charges, and gives any maximum of the density on a bond between two like atoms of a non-metal or metalloid to those atoms.", "Electrons between the atoms, as in an electride, count as an atom's unless the density has a maximum there.", "The values leave out spin–orbit coupling."], "values": {"mean_charges_e": {"Hf": 1.85, "C": -2.28, "S": -1.43}, "mean_basin_volumes_Å3": {"Hf": 12.3, "C": 14.3, "S": 20.6}}, "structure": {"cell": {"a": 3.378, "c": 12.021}, "sites": [["Hf", "4f", "1/3", "2/3", 0.5996], ["C", "2a", 0, 0, 0], ["S", "2c", "1/3", "2/3", 0.25]], "relaxed_in": "r²SCAN", "starting_structure": "a calculated one from the Materials Project"}, "ground_state": {"method": "r²SCAN", "program": "our DFT code", "energy_above_hull_meV_per_atom": 0, "magnetic_order": "none"}, "run_times": {"this_property": ["Our DFT code, r²SCAN single point with Bader charges (8 atoms, 900 k-points): 20 s on 4 vCPUs (AMD EPYC)."]}}